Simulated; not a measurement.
{"formula": "Y2NbPt3Si4", "space_group": "P-4m2", "property": "Bader charges", "method": {"name": "r²SCAN, with Bader's analysis of the density", "program": "our DFT code", "known_error": "In our tests on over 100 crystals, our DFT code's and VASP's mean charges of an element differed by 0.01 e in the median, and by about 0.3 e at most, in perchlorates, where our DFT code's match a calculation with all the electrons."}, "notes": ["Sites are numbered by element in the order of the structure's list, and are given only where an element's atoms differ by 0.05 e or more.", "A Bader charge is not an oxidation state: in a salt it's usually smaller, and in an alloy it also counts how the atoms share the space.", "Our own script averages the atoms' charges, and gives any maximum of the density on a bond between two like atoms of a non-metal or metalloid to those atoms.", "Electrons between the atoms, as in an electride, count as an atom's unless the density has a maximum there.", "The values leave out spin–orbit coupling."], "caution": "The crystal's structure or ground state is in some doubt; see the notes after the results.", "values": {"mean_charges_e": {"Y": 1.79, "Nb": 0.93, "Pt": -2.11, "Si": 0.46}, "charges_of_unlike_sites_e": {"Pt1": -1.54, "Pt2": -2.4, "Si1": 1.12, "Si2": 1.08, "Si3": -0.18}, "mean_basin_volumes_Å3": {"Y": 15.1, "Nb": 15.8, "Pt": 25.2, "Si": 13.8}}, "structure": {"cell": {"a": 4.151, "c": 10.276}, "sites": [["Y", "2g", 0, 0.5, 0.2611], ["Nb", "1a", 0, 0, 0], ["Pt", "1b", 0.5, 0.5, 0], ["Pt", "2g", 0, 0.5, 0.6202], ["Si", "1c", 0.5, 0.5, 0.5], ["Si", "1d", 0, 0, 0.5], ["Si", "2g", 0, 0.5, 0.8546]], "relaxed_in": "r²SCAN", "starting_structure": "a calculated one from the Alexandria database"}, "ground_state": {"method": "r²SCAN", "program": "our DFT code", "energy_above_hull_meV_per_atom": 65, "magnetic_order": "antiferromagnetic", "kind_of_order_is_decided_in_this_method": false}, "notes_on_the_results": {"notes": ["The remaining notes are on the crystal's structure and ground state.", "The magnetic order is undecided, since the lowest states are too close to rank with confidence. Only some starts reach its moments, and DFT often gives such a metal moments that the real one lacks, so this one's may not be real."]}, "run_times": {"this_property": ["Our DFT code, r²SCAN single point with Bader charges (20 atoms, 288 k-points, spin-polarised): 63 s on 16 vCPUs (AMD EPYC)."]}}